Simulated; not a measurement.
{"formula": "Al4V2O9", "space_group": "P-3c1", "property": "band gap and magnetic moments under pressure", "method": {"name": "r²SCAN+U (U = 1 eV on V), from cells of slightly less and more volume with the shape and atoms relaxed, at 0 K", "program": "dft", "known_error": "In our tests of r²SCAN on nine mostly stiff crystals without moments, the gap's dE/d ln V was on average 1.0 eV from the measured one and its dE/dP 7 meV per GPa, though a soft crystal's error per GPa can be many times that, and those tests say nothing of a magnet's slopes."}, "notes": ["The remaining notes are on the crystal's structure and ground state.", "In our tests on oxides, the gap in r²SCAN with a U missed measured ones by 0.5 eV on average, and was about as often too wide as too narrow.", "r²SCAN+U can choose the wrong magnetic order, or give one to a crystal that really has none."], "caution": "Some of these results are doubtful; see the notes after them.", "values": {"gap_slope_with_pressure_meV_per_GPa": null, "gap_slope_with_log_volume_eV": null, "least_direct_gap_slope_with_log_volume_eV": null, "log_moment_slope_with_log_volume": null, "hydrostatic_bulk_modulus_GPa": null}, "structure": {"cell": {"a": 4.873, "c": 13.247}, "sites": [["Al", "4d", "1/3", "2/3", 0.018], ["Al", "4d", "1/3", "2/3", 0.3158], ["V", "4c", 0, 0, 0.1458], ["O", "6f", 0.3191, 0, 0.25], ["O", "12g", 0.027, 0.3766, 0.9185]], "relaxed_in": "r²SCAN+U (U = 1 eV on V)", "starting_structure": "a calculated one from the Alexandria database"}, "ground_state": {"method": "r²SCAN+U", "program": "dft", "energy_above_hull_meV_per_atom": 36, "band_gap_eV": 1.12, "magnetic_order": "antiferromagnetic"}, "notes_on_the_results": {"notes": ["Under pressure the cell has a strain that costs next to nothing, so no slope is given.", "Its elastic constants didn't settle whether the structure is mechanically stable, and these results are for it with its symmetry kept."]}, "run_times": {"this_property": ["r²SCAN+U relaxation in a fixed cell, 5 runs (60 atoms, 72 k-points, spin-polarised): from 1.7 min (5 steps) to 3.7 min (10 steps) on 16 vCPUs (AMD EPYC), summing to 13 min."]}}